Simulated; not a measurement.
{"formula": "BaSrBiO4", "space_group": "I4mm", "property": "plasma frequency and Fermi velocity", "method": {"name": "r²SCAN", "program": "The DFT code and BoltzTraP2 26.3.1", "known_error": "In our tests on 28 metals, its plasma frequencies missed the measured ones by 13% in the median and were mostly too high, most of all in the magnets Fe and FeSn, at 1.7 and 2.6 times the measured."}, "notes": ["BoltzTraP2 interpolated the bands from 387 irreducible k-points. The sums over the Fermi surface are at 300 K, without spin–orbit coupling. The plasma frequency is Drude's, unscreened. All electrons are taken to have one mean free path λ, which isn't calculated. Correlations that make electrons heavier are left out."], "caution": "Some of these results are doubtful; see the notes after them.", "structure": {"cell": {"a": 4.323, "c": 13.208}, "sites": [["Ba", "2a", 0, 0, 0], ["Sr", "2a", 0, 0, 0.2936], ["Bi", "2a", 0, 0, 0.6501], ["O", "2a", 0, 0, 0.4761], ["O", "2a", 0, 0, 0.8153], ["O", "4b", 0, 0.5, 0.1552]], "relaxed_in": "r²SCAN", "starting_structure": "a calculated one from the Alexandria database"}, "values": {"plasma_frequency_eV": 2.86, "rms_fermi_velocity_1e5_m_per_s": 7.32, "resistivity_times_mean_free_path_1e-16_ohm_m2": 43.9, "lowest_plasma_frequency_eV": 0.14, "highest_plasma_frequency_eV": 3.5, "resistivity_times_mean_free_path_along_best_axis_1e-16_ohm_m2": 29.3, "resistivity_times_mean_free_path_along_worst_axis_1e-16_ohm_m2": null}, "ground_state": {"method": "r²SCAN", "program": "dft", "energy_above_hull_meV_per_atom": 88, "magnetic_order": "none"}, "notes_on_the_results": {"notes": ["The plasma frequency is 3.50 eV in the ab plane and 0.14 along c, with a root mean square of 2.86. On their own k-mesh, these sums have 0.10 states per eV and atom at the Fermi level.", "The resistivity times λ is 29.3 × 10⁻¹⁶ Ω m² in the ab plane and 17000 along c, with a harmonic mean of 43.9. A product of over 999 isn't given as a value, since it is only rough, and the k-mesh's noise can make it far too low.", "A plasma frequency under 0.2 eV may be mostly the k-mesh's noise.", "The remaining notes are on the crystal's structure and ground state.", "By the formula's charges, its Bi has a partly filled s shell, so in the real crystal those ions may split into two valences and open a gap. In our tests BaBiO₃, SrBiO₃ and BiO₂ were metals with one Bi site, but had gaps in lower forms with two."]}, "run_times": {"this_property": ["r²SCAN single point with band energies, 2 runs (7 atoms, 400 k-points): 19 s (bands at 65 k-points) and 28 s (bands at 161 k-points) on 4 vCPUs (AMD EPYC).", "r²SCAN single point with band energies, 3 runs (7 atoms, 400 k-points): from 12 s (bands at 320 k-points) to 15 s (bands at 387 k-points) on 16 vCPUs (AMD EPYC), summing to 40 s.", "BoltzTraP2, band interpolation and Boltzmann transport, 3 runs (7 atoms, 1 band): from 3 s (65 irreducible k-points) to 5 s (387 irreducible k-points) on 4 vCPUs (AMD EPYC), summing to 12 s.", "Together these used 15 vCPU-minutes."]}}